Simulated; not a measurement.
{"formula": "KZn4SbO7", "space_group": "P6_3mc", "property": "spin–orbit splittings at the band edges", "method": {"name": "r²SCAN with spin–orbit coupling", "program": "dft", "known_error": "In our tests on 11 semiconductors with no atom heavier than tellurium, r²SCAN's split-off energies were typically 5% under the measured ones (in Carrier and Wei, arXiv:cond-mat/0403409), while its gaps are usually too narrow, and its spin splittings have had only one test against measurement (Sakano et al., arXiv:1205.3005)."}, "notes": ["The bands, and so the gap, were made self-consistent with spin–orbit coupling, with no atom moved.", "Coordinates of k are in the reciprocal axes of the conventional cell.", "The remaining notes are on the crystal's structure and ground state.", "The gap of an oxide of Zn, Cd, In or tetravalent Sn in r²SCAN is often half the real one."], "values": {"r²SCAN_gap_without_the_coupling_eV": 1.68, "r²SCAN_gap_with_the_coupling_eV": 1.67, "valence_top_at": "near k = (0.08, 0, 0)", "conduction_bottom_at": "Γ", "valence_spin_splitting_meV": 4, "valence_spin_splitting_coefficient_α_eV_Å": "under 0.05", "conduction_spin_splitting_meV": 0, "conduction_spin_splitting_coefficient_α_eV_Å": "under 0.05"}, "structure": {"cell": {"a": 6.134, "c": 9.957}, "sites": [["K", "2b", "1/3", "2/3", 0], ["Zn", "2a", 0, 0, 0.0693], ["Zn", "6c", 0.1733, 0.8267, 0.3153], ["Sb", "2b", "1/3", "2/3", 0.6271], ["O", "2a", 0, 0, 0.2643], ["O", "6c", 0.1783, 0.8217, 0.5111], ["O", "6c", 0.4883, 0.5117, 0.7419]], "relaxed_in": "r²SCAN", "starting_structure": "a measured one from the Crystallography Open Database"}, "ground_state": {"method": "r²SCAN", "program": "dft", "energy_above_hull_meV_per_atom": 0, "magnetic_order": "none"}, "notes_on_the_results": {"notes": ["Without the coupling, neither edge is a threefold level that lies clear of the other bands, so no split-off energy is given.", "Spins at the valence edge: the band's two branches lie 4.4 meV apart. The edge lies 0.099 Å⁻¹ from Γ, where time reversal makes them meet, and 2.1 meV higher than the band there. Near Γ they have no splitting that is linear in k, or one with a coefficient under 0.05 eV Å.", "Spins at the conduction edge: the band's two branches lie within 1 meV of each other. Near Γ they have no splitting that is linear in k, or one with a coefficient under 0.05 eV Å."]}, "run_times": {"this_property": ["r²SCAN+SOC single point with band energies (26 atoms, 48 k-points, with a search for the band edges over many further k-points): 65 s on 16 vCPUs (AMD EPYC)."]}}